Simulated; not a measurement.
{"formula": "Ir5Zn2GaB2", "space_group": "P4/mbm", "property": "orbital make-up of the electronic states", "method": {"name": "r²SCAN, with Löwdin's projections of the states", "program": "our DFT code", "known_error": "In our tests on 61 crystals, our DFT code and VASP agreed within 0.05 eV on a centre and 1 point on a share nine times in ten, but another choice of orbitals often changes a share by 10 to 60% of itself, and typically moves a centre by 0.1 eV, or by 0.3 for an early metal's d and 0.7 for a metal's p."}, "notes": ["Our DFT code projects the states on free atoms' orbitals, made orthogonal by Löwdin's method, and our own script averages over energy, so counts and shares are approximate.", "A shell's centre is the mean energy of the middle 80% of its filled states, over all its element's atoms, and its marks are the means around their 10% and 90% points. Its count includes its share of the bonds, so a formally empty shell has one too.", "In our tests against measurement (in arXiv:1505.05245 and arXiv:2007.11150), r²SCAN put the d states of Zn and Cd 1.6 to 3.2 eV too high.", "Energies are from the Fermi level, and states are counted down to −12 eV, or −17 for Zn 3d, Ga 4s, Ga 4p and B 2p. A shell may have gaps between its marks, so its centre is a mean and needn't be a level. Weight in a distant band can pull a mark far out, and the centre too.", "Densities of states are of both spins, and are converged to about 5%, except beside narrow peaks and in dips. Those at the Fermi level are averaged over about 0.1 eV, so beside a steep edge they take in its tail.", "The rest of the states lies in shells that aren't named, such as most elements' outer s, or in no orbital, as between the atoms. Most metals' empty p shells aren't projected on, so their neighbours' counts and shares take in part of that weight.", "These states are calculated without spin–orbit coupling, which would split Ir 5d."], "values": {"filled_shells": {"Ir 5d": {"electrons_per_atom": 8.1, "centre_eV": -3.25, "lower_mark_eV": -6.8, "upper_mark_eV": -0.9}, "Zn 3d": {"electrons_per_atom": 10.0, "centre_eV": -7.26, "lower_mark_eV": -7.7, "upper_mark_eV": -6.4}, "Ga 4s": {"electrons_per_atom": 1.1, "centre_eV": -8.04, "lower_mark_eV": -10.5, "upper_mark_eV": -4.1}, "Ga 4p": {"electrons_per_atom": 2.4, "centre_eV": -4.6, "lower_mark_eV": -8.7, "upper_mark_eV": -1.2}, "B 2p": {"electrons_per_atom": 2.6, "centre_eV": -5.55, "lower_mark_eV": -8.4, "upper_mark_eV": -1.8}}, "states_at_the_fermi_level_per_eV_per_atom": 0.22, "mean_states_per_eV_per_atom_in_ranges_from_the_fermi_level": {"−1.5 to 0 eV": 0.69, "−0.3 to 0 eV": 0.24, "0 to 0.3 eV": 0.19, "0 to 1.5 eV": 0.2}, "shares_at_the_fermi_level_percent": {"Ir 5d": 59, "B 2p": 12, "Ga 4p": 8, "Zn 3d": 1, "Ga 4s": 1, "the rest": 20}, "states_at_the_fermi_level_per_eV_per_atom_of_its_element": {"Ir 5d": 0.26, "Zn 3d": 0.009, "Ga 4s": 0.011, "Ga 4p": 0.17, "B 2p": 0.13}}, "structure": {"cell": {"a": 9.364, "c": 2.888}, "sites": [["Ir", "2c", 0, 0.5, 0.5], ["Ir", "8j", 0.0772, 0.2115, 0.5], ["Zn", "4g", 0.1757, 0.6757, 0], ["Ga", "2a", 0, 0, 0], ["B", "4g", 0.3731, 0.8731, 0]], "relaxed_in": "r²SCAN", "starting_structure": "a calculated one from the Alexandria database"}, "ground_state": {"method": "r²SCAN", "program": "our DFT code", "energy_above_hull_meV_per_atom": 22, "magnetic_order": "none"}, "notes_on_the_results": {"notes": ["Within 1.5 eV of the Fermi level the density of states, per eV and atom and averaged over about 0.1 eV, is highest (1.17) at the lower end of that range. Within 1.5 eV of the Fermi level it is lowest (0.11) at +0.60 eV."]}, "run_times": {"this_property": ["Our DFT code, r²SCAN single point with density of states (20 atoms, 192 k-points, 1,127-point k-mesh for the density of states): 54 s on 16 vCPUs (Intel Xeon)."]}}